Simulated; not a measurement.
{"material": "amorphous SiO₂/largely crystalline HfO₂ with an oxide layer of B", "family": "dipole layers between amorphous silica and largely crystalline hafnia", "design": {"dopant": "B", "codopant": null, "share": 50}, "added_cations_1e14_per_cm2": {"B": 7.26}, "method": "Learned potentials made this structure. NEP89 quenched the two films, and PET-MAD relaxed them, and then, with every mass set to 25 u, melted the middle of the stack at 5000 K, held it at 3200 K for 4.5 ps, cooled it to 1400 K in 9 ps and then to 100 K, and relaxed it. r²SCAN at 500 eV (PAW, Γ point, dipole correction) then relaxed it for up to 12 steps, towards 0.12 eV/Å. Atoms tagged 0 stayed where the potentials put them, and those tagged 2 moved as one body. A threshold shift is the vacuum step of a blank, which is the same stack with a layer of HfO₂, less this stack's.", "check_against_measurements": "This method missed its check: for six elements, differences between mean shifts were 0.32 V off, where 0.25 was allowed and predicting no change gives 0.44. That supports a large change's direction, and not its size. The other quantities are unchecked. No measured shift was compared for B.", "limits": "There is no silicon channel, gate metal or fixed charge, and the layer was put at the interface by hand. The potentials have no explicit long-range electrostatics. PET-MAD's energies favour large dipoles more than r²SCAN's do, so it probably exaggerates differences between layers. The slab's free faces can set its gap.", "note": "This is one small glass. Its step scatters by about 0.8 V from glass to glass, so only the mean of many is a prediction. A state's shares are as the DFT code divides it among the atoms, and another division would give other shares.", "caution": "Some of these results are doubtful; see the notes after them.", "zero_of_the_shifts": "The blank only adds HfO₂ to HfO₂, which should shift nothing, yet its vacuum step lies 0.26 ± 0.05 V from that of the stack with no layer, for an unknown cause. So the zero of these shifts is unsure by about that much, and those from the blank were mostly more negative than the measured ones. This layer's mean shift is negative from the blank and positive from the stack with no layer, so the calculation doesn't show which way it moves a threshold.", "threshold_shift_of_all_cells_V": {"mean": -0.07, "standard_error": 0.08, "cells": 127, "mean_from_the_stack_with_no_layer": 0.189}, "r2SCAN": {"vacuum_step_hafnia_less_silica_eV": -1.609, "slab_gap_eV": 4.268, "highest_filled_state_shares": {"O": 0.96, "Si": 0.0, "Hf": 0.04, "B": 0.0}, "lowest_empty_state_shares": {"O": 0.49, "Si": 0.0, "Hf": 0.49, "B": 0.02}, "threshold_shift_V": -0.071, "largest_force_left_eV_per_angstrom": 0.165, "dopants": {"B": {"effective_coordination_number": 3.06, "oxygen_bond_angstrom": 1.381, "share_of_its_oxygens_on_Si": 0.43, "share_of_its_oxygens_on_Hf": 0.48}}, "Si_O_Si_bridges": 40, "oxygens_on_one_Si": 16, "O_O_bonds": 0}, "structure_from_the_learned_potentials": {"cell_angstrom": [10.5, 10.5, 29.0], "elements": "O O Si O O Si O Si Si O O O Si O O O O O O O O O O Si O O O O O Si Si O Si Si O O O O Si O O O O Si Si O Si Si Si O O Si Si O Si O O O Si O O O Si O Si O O Si O O O Si O O Hf O O O Hf O Hf O O O O O O Hf O O Hf O O O O O Hf O Hf O Hf O Hf O Hf Hf O Hf Hf Hf O Hf O O Hf O O Hf O Hf O Hf O O O O O O O O Hf Hf O Hf O O O O Hf O Hf O O O B B B B B O B B O O O O O B O O O O O O", "tags": "10111001000001111011110001100110010111100010001010000010110100100001101012122121121112211211112112221122221222212121212211221221111211122221121211111111111111111111", "positions_angstrom": [[6.852, 6.908, 11.399], [4.267, 9.809, 8.923], [2.957, 1.252, 11.989], [3.756, 6.417, 19.024], [8.508, 2.572, 14.388], [1.011, 0.326, 6.876], [6.202, 9.382, 7.003], [5.685, 0.307, 11.716], [4.406, 6.244, 7.345], [1.91, 1.123, 5.774], [3.037, 5.492, 7.735], [6.726, 3.792, 5.315], [10.164, 8.204, 6.763], [1.222, 6.516, 9.978], [4.716, 10.226, 18.2], [3.442, 7.723, 12.936], [9.251, 0.502, 12.935], [7.624, 4.59, 7.733], [2.519, 8.956, 10.581], [4.557, 1.338, 12.182], [2.336, 0.129, 13.009], [2.627, 0.977, 10.419], [8.337, 10.475, 7.993], [10.288, 6.881, 9.305], [7.386, 8.302, 9.042], [1.816, 3.985, 9.464], [8.179, 9.205, 11.347], [5.408, 3.419, 7.597], [9.9, 5.67, 8.299], [3.75, 8.32, 11.454], [8.129, 9.852, 12.816], [10.489, 1.35, 7.581], [3.357, 1.663, 6.301], [1.696, 5.111, 10.621], [8.288, 2.269, 6.662], [2.497, 2.693, 12.523], [3.129, 5.11, 11.402], [2.042, 1.604, 14.872], [7.835, 7.856, 10.543], [9.252, 4.658, 5.811], [2.946, 2.609, 7.582], [0.332, 9.541, 6.15], [4.989, 9.373, 11.465], [2.288, 4.052, 7.911], [7.985, 3.82, 6.343], [8.599, 2.178, 9.297], [7.357, 2.316, 10.356], [4.647, 9.438, 7.382], [2.764, 10.142, 9.484], [0.233, 6.815, 6.128], [1.908, 10.267, 8.1], [6.268, 4.406, 8.586], [8.918, 1.454, 7.9], [4.84, 5.424, 5.979], [4.288, 4.829, 18.941], [10.433, 8.205, 8.377], [0.596, 4.819, 11.755], [6.495, 3.666, 9.99], [7.622, 9.087, 7.657], [9.194, 7.002, 10.448], [4.16, 0.255, 6.529], [5.475, 5.844, 8.553], [8.952, 2.087, 12.93], [4.175, 7.852, 7.135], [10.364, 5.351, 6.767], [8.543, 8.26, 6.604], [1.026, 4.237, 6.91], [2.289, 3.034, 14.118], [3.495, 3.913, 14.743], [4.233, 2.712, 5.385], [6.44, 0.965, 10.411], [5.255, 3.833, 6.0], [5.494, 4.253, 19.885], [6.683, 0.85, 23.624], [6.832, 2.56, 19.503], [6.686, 4.349, 23.634], [1.432, 0.848, 23.625], [0.242, 0.939, 20.007], [2.727, 9.59, 23.256], [1.007, 4.035, 13.986], [1.416, 8.14, 16.254], [9.453, 2.598, 21.865], [7.581, 0.733, 18.86], [0.495, 2.569, 17.937], [9.966, 7.995, 16.344], [9.124, 7.85, 23.677], [6.731, 6.096, 21.673], [1.586, 2.594, 19.584], [2.865, 0.786, 19.361], [6.728, 9.599, 21.667], [1.697, 6.1, 19.528], [2.49, 8.51, 18.099], [8.303, 8.779, 13.979], [0.647, 7.813, 20.022], [6.732, 2.606, 21.671], [5.408, 1.535, 15.556], [6.375, 0.588, 17.002], [1.48, 6.094, 21.673], [2.73, 2.593, 23.259], [6.684, 7.851, 23.626], [9.473, 1.079, 18.169], [8.69, 3.006, 18.972], [7.979, 9.596, 23.251], [4.2, 9.592, 21.865], [0.066, 0.847, 22.151], [7.98, 2.596, 23.255], [6.074, 6.732, 17.977], [7.98, 6.096, 23.258], [2.728, 6.091, 23.26], [0.065, 7.846, 22.152], [3.873, 7.844, 23.683], [5.225, 3.503, 15.906], [3.878, 4.342, 23.685], [5.144, 5.644, 12.419], [5.314, 7.844, 22.155], [1.763, 6.588, 15.107], [4.202, 6.094, 21.872], [8.235, 8.672, 15.889], [1.431, 7.843, 23.628], [0.069, 4.347, 22.155], [0.394, 4.381, 19.967], [1.363, 9.609, 19.423], [9.124, 0.844, 23.676], [9.451, 9.598, 21.86], [7.129, 4.243, 15.292], [3.872, 0.838, 23.678], [1.482, 2.603, 21.672], [5.333, 5.601, 15.187], [6.312, 9.048, 16.669], [7.425, 6.599, 15.998], [4.648, 8.115, 17.618], [5.319, 4.346, 22.159], [0.158, 9.991, 17.96], [9.798, 4.488, 17.991], [7.835, 2.565, 11.866], [4.204, 2.596, 21.872], [1.478, 9.594, 21.669], [9.128, 4.345, 23.679], [5.314, 0.844, 22.153], [8.203, 5.677, 18.075], [3.562, 6.401, 14.439], [1.435, 4.346, 23.633], [5.165, 1.179, 19.987], [9.452, 6.096, 21.869], [2.02, 0.3, 14.356], [4.244, 0.565, 19.2], [0.478, 3.88, 12.722], [4.217, 5.909, 11.411], [8.381, 3.584, 15.284], [3.846, 7.759, 15.918], [7.221, 6.297, 17.409], [6.42, 6.228, 12.501], [10.308, 2.743, 12.421], [7.129, 6.12, 13.648], [6.704, 0.106, 12.953], [2.893, 4.173, 19.57], [4.3, 4.349, 17.425], [6.732, 5.728, 14.966], [6.208, 2.621, 17.624], [9.324, 3.88, 16.167], [8.37, 0.223, 16.485], [1.712, 9.747, 15.146], [0.796, 5.867, 17.836], [4.268, 7.014, 10.622]]}, "structure_after_r2SCAN": {"cell_angstrom": [10.5, 10.5, 29.0], "elements": "O O Si O O Si O Si Si O O O Si O O O O O O O O O O Si O O O O O Si Si O Si Si O O O O Si O O O O Si Si O Si Si Si O O Si Si O Si O O O Si O O O Si O Si O O Si O O O Si O O Hf O O O Hf O Hf O O O O O O Hf O O Hf O O O O O Hf O Hf O Hf O Hf O Hf Hf O Hf Hf Hf O Hf O O Hf O O Hf O Hf O Hf O O O O O O O O Hf Hf O Hf O O O O Hf O Hf O O O B B B B B O B B O O O O O B O O O O O O", "tags": "10111001000001111011110001100110010111100010001010000010110100100001101012122121121112211211112112221122221222212121212211221221111211122221121211111111111111111111", "positions_angstrom": [[6.872, 7.316, 11.42], [4.267, 9.809, 8.923], [3.048, 1.386, 11.975], [3.775, 6.892, 18.842], [8.599, 2.946, 14.307], [1.011, 0.326, 6.876], [6.202, 9.382, 7.003], [5.706, 0.435, 11.727], [4.406, 6.244, 7.345], [1.91, 1.123, 5.774], [3.037, 5.492, 7.735], [6.726, 3.792, 5.315], [10.164, 8.204, 6.763], [1.262, 6.54, 9.904], [4.695, 10.652, 18.096], [3.374, 7.771, 12.88], [9.379, 0.892, 12.8], [7.624, 4.59, 7.733], [2.46, 9.053, 10.588], [4.645, 1.542, 12.202], [2.44, 0.266, 13.009], [2.74, 1.058, 10.406], [8.337, 10.475, 7.993], [10.288, 6.881, 9.305], [7.386, 8.302, 9.042], [1.751, 3.984, 9.45], [8.471, 9.441, 11.206], [5.408, 3.419, 7.597], [9.9, 5.67, 8.299], [3.711, 8.451, 11.449], [8.358, 10.134, 12.663], [10.489, 1.35, 7.581], [3.357, 1.663, 6.301], [1.887, 5.183, 10.53], [8.288, 2.269, 6.662], [2.49, 2.81, 12.486], [3.464, 5.116, 10.925], [2.208, 1.75, 14.88], [7.965, 8.055, 10.532], [9.252, 4.658, 5.811], [2.946, 2.609, 7.582], [0.332, 9.541, 6.15], [4.878, 9.57, 11.569], [2.288, 4.052, 7.911], [7.985, 3.82, 6.343], [8.599, 2.178, 9.297], [7.333, 2.348, 10.324], [4.647, 9.438, 7.382], [2.778, 10.205, 9.48], [0.233, 6.815, 6.128], [1.908, 10.267, 8.1], [6.268, 4.406, 8.586], [8.918, 1.454, 7.9], [4.84, 5.424, 5.979], [4.27, 5.296, 18.766], [10.433, 8.205, 8.377], [1.137, 5.114, 11.962], [6.471, 3.688, 9.98], [7.622, 9.087, 7.657], [9.222, 7.043, 10.473], [4.16, 0.255, 6.529], [5.475, 5.844, 8.553], [8.966, 2.458, 12.824], [4.175, 7.852, 7.135], [10.364, 5.351, 6.767], [8.543, 8.26, 6.604], [1.026, 4.237, 6.91], [2.307, 3.164, 14.082], [3.449, 4.193, 14.626], [4.233, 2.712, 5.385], [6.421, 0.998, 10.36], [5.255, 3.833, 6.0], [5.496, 4.76, 19.698], [6.678, 1.404, 23.449], [6.839, 3.067, 19.336], [6.681, 4.904, 23.459], [1.427, 1.402, 23.45], [0.229, 1.493, 19.835], [2.722, 10.145, 23.081], [0.906, 3.98, 14.037], [1.334, 8.283, 16.219], [9.448, 3.152, 21.69], [7.607, 1.243, 18.715], [0.498, 3.094, 17.768], [9.875, 8.407, 16.343], [9.12, 8.404, 23.502], [6.726, 6.651, 21.498], [1.58, 3.117, 19.413], [2.856, 1.305, 19.183], [6.723, 10.154, 21.492], [1.717, 6.68, 19.376], [2.461, 8.914, 18.049], [8.614, 9.106, 13.856], [0.592, 8.349, 19.869], [6.727, 3.161, 21.496], [5.459, 1.911, 15.396], [6.365, 0.974, 16.878], [1.475, 6.648, 21.498], [2.725, 3.148, 23.083], [6.679, 8.405, 23.451], [9.476, 1.581, 17.977], [8.675, 3.545, 18.779], [7.974, 10.151, 23.076], [4.195, 10.147, 21.69], [0.061, 1.402, 21.976], [7.975, 3.15, 23.08], [6.078, 7.222, 17.891], [7.975, 6.651, 23.083], [2.724, 6.646, 23.085], [0.06, 8.401, 21.977], [3.868, 8.398, 23.508], [5.238, 3.864, 15.785], [3.873, 4.897, 23.51], [5.296, 5.778, 12.226], [5.309, 8.399, 21.98], [1.601, 6.789, 14.985], [4.197, 6.649, 21.697], [8.201, 9.059, 15.728], [1.427, 8.398, 23.453], [0.064, 4.902, 21.98], [0.394, 4.944, 19.771], [1.345, 10.129, 19.258], [9.12, 1.399, 23.501], [9.446, 10.152, 21.684], [7.135, 4.594, 15.16], [3.868, 1.393, 23.503], [1.477, 3.158, 21.496], [5.316, 5.933, 15.067], [6.212, 9.465, 16.438], [7.383, 6.982, 15.899], [4.595, 8.531, 17.465], [5.314, 4.901, 21.984], [0.134, 10.498, 17.817], [9.814, 5.017, 17.844], [7.714, 2.664, 11.845], [4.2, 3.151, 21.696], [1.473, 10.149, 21.494], [9.123, 4.899, 23.504], [5.309, 1.399, 21.978], [8.226, 6.193, 17.99], [3.429, 6.548, 14.418], [1.43, 4.901, 23.458], [5.153, 1.698, 19.81], [9.448, 6.651, 21.694], [2.115, 0.444, 14.354], [4.228, 1.052, 19.044], [0.544, 4.162, 12.717], [4.4, 6.044, 11.195], [8.411, 3.995, 15.157], [3.689, 7.936, 15.884], [7.21, 6.758, 17.319], [6.459, 6.517, 12.433], [10.098, 3.377, 12.145], [7.143, 6.488, 13.594], [6.838, 0.184, 12.85], [2.881, 4.698, 19.439], [4.247, 4.766, 17.265], [6.721, 6.082, 14.881], [6.165, 3.044, 17.475], [9.325, 4.379, 16.038], [8.33, 0.599, 16.345], [1.724, 9.919, 15.131], [0.843, 6.45, 17.65], [4.329, 7.244, 10.564]]}, "notes_on_the_results": {"known_limit": "The melt's height was fixed by an assumed volume for each oxide, mostly near its crystal's, so the added thickness largely repeats that input, and says little about which volumes suit a glass. Also, the blank's own HfO₂ opens about two Si–O–Si bridges a cell, and leaves about four more oxygens on one Si, so a gain in bridges against the blank needn't mean that a layer makes any. "}, "run_times": ["melt and quench of 2 cells with the learned potential PET-MAD, 64 runs (164 atoms): 2,351 to 4,803 s each on 4 vCPUs (AMD EPYC, Intel Xeon).", "r²SCAN relaxation, 128 runs (164 atoms): 96 to 655 s each on 16 vCPUs (AMD EPYC, Intel Xeon).", "HSE06 single point, 4 runs (164 atoms): 414 to 902 s each on 16 vCPUs (AMD EPYC, Intel Xeon)."]}